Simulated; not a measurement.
{"formula": "TiS3", "space_group": "P2_1/m", "property": "relaxed structure and ground state", "method": {"name": "B3LYP", "program": "dft", "in_general": "The crystal is relaxed with density functional theory in a plane-wave PAW code, using B3LYP, a hybrid functional that was fitted to molecules, with a fifth of exact exchange, with spin. DFT starts from a learned potential's guess (PET-MAD or PET-OMat) where that lies near the starting structure, and from the starting structure too where the guess goes far. A few collinear magnetic orders are tried wherever a moment survives, and the relaxation keeps the starting symmetry unless such an order lowers it. All this is at 0 K, for perfectly ordered crystals, without zero-point energy, spin–orbit coupling, a Hubbard U or long-range dispersion forces. Here r²SCAN relaxes each crystal first and searches its magnetic orders. B3LYP then relaxes it again on a coarser k-mesh, and its energy is corrected to the usual mesh by the change that r²SCAN shows between the two. In HSE06, where we tested it, that leaves an error of about 2 meV per atom in an insulator, and up to 20 in a metal. Where both functionals give a crystal no moments and a gap of over 0.15 eV, and r²SCAN shows that the coarser mesh displaces its structure, that is corrected in the same way."}, "caution": "Some of these results are doubtful; see the notes after them.", "structure": {"cell": {"a": 5.144, "b": 3.455, "c": 12.277, "beta": 91.7}, "sites": [["Ti", "2e", 0.2425, 0.25, 0.391], ["S", "2e", -0.0355, 0.25, 0.7319], ["S", "2e", 0.5681, 0.25, 0.732], ["S", "2e", 0.7475, 0.25, 0.4656]], "relaxed_in": "B3LYP", "starting_structure": "a measured one from the Crystallography Open Database", "before_relaxation": {"space_group": "P2_1/m", "cell": {"a": 4.948, "b": 3.379, "c": 8.748, "beta": 97.62}, "sites": [["Ti", "2e", 0.2128, 0.25, 0.349], ["S", "2e", 0.0386, 0.25, 0.8236], ["S", "2e", 0.6117, 0.25, 0.827], ["S", "2e", 0.7399, 0.25, 0.4486]]}}, "values": {"volume_Å3_per_atom": 27.26, "density_g_per_cm3": 2.19, "band_gap_eV": 1.56, "least_direct_gap_eV": 1.56, "magnetic_order": "none"}, "measured": ["Measured at 293 K: a = 4.948 Å, b = 3.379 Å, c = 8.748 Å and β = 97.62° (Lipatov et al., Nanoscale, 2015; COD 1520546). The relaxed volume is 50.4% larger. In the measured cell, the relaxed fractional coordinates put the farthest atom 0.84 Å from its measured place. One S atom's nearest S in the measured crystal lies at 2.12 Å, and in the relaxed one those two lie 2.04 Å apart. Either the calculation or the measurement may be at fault, since published coordinates are often much less sure than the cell."], "notes_on_the_results": {"notes": ["Relaxed TiS₃: space group P2_1/m, 8 atoms in the primitive cell, 27.26 Å³ per atom, 2.19 g/cm³", "Neighbours: Ti has 8 S (2 at 2.47, 4 at 2.51 and 2 at 2.73 Å). S1 has 1 S at 2.04 Å and 2 Ti at 2.51 Å. S2 has 1 S at 2.04 Å and 2 Ti at 2.51 Å. S3 has 4 Ti (2 at 2.47 and 2 at 2.73 Å). The shortest Ti–Ti distance is 3.45 Å.", "The strongest bonds, judged by their lengths, form layers, and the shortest contact between those is S–S at 6.80 Å.", "Formation energy: −1.070 eV per atom, from hcp Ti (space group P6_3/mmc) and orthorhombic S₈ (space group Fddd).", "Magnetism: no moments. No lower state with moments came from a search in r²SCAN, or from a start with high spins in B3LYP.", "r²SCAN had relaxed the crystal to 19.28 Å³ per atom.", "Band gap (B3LYP): 1.56 eV, direct, at the zone-boundary point k = (0, 0, 0.5). On this structure r²SCAN's gap is 0.51 eV, and direct. Here k is in the reciprocal axes of the conventional cell."], "on_the_method": {"caveats": ["Its layers, chains or molecules are all but unbound in this functional, so its volume probably depends on where the relaxation stopped."]}}, "run_times": {"this_calculation": ["r²SCAN single point, 6 runs (8 atoms): from 7 s (80 k-points, light settings) to 47 s (80 k-points, spin-polarised, light settings) on 4 vCPUs (Intel Xeon), summing to 2.0 min.", "r²SCAN relaxation, 2 runs (8 atoms): 8 s (252 k-points, 2 steps) and 16 s (126 k-points, 8 steps) on 16 vCPUs.", "B3LYP single point, 5 runs (8 atoms): from 34 s (72 k-points) to 1.8 min (70 k-points) on 16 vCPUs, summing to 5.4 min.", "PBEsol+U single point (8 atoms, 18 k-points, spin-polarised): 8 s on 4 vCPUs (Intel Xeon).", "B3LYP relaxation, 2 runs (8 atoms): 45 s (50 k-points, 2 steps) and 11 min (70 k-points, 26 steps) on 16 vCPUs (AMD EPYC).", "r²SCAN single point with band energies (8 atoms, 100 k-points, bands at 186 k-points): 5 s on 16 vCPUs (AMD EPYC).", "r²SCAN single point with band energies (8 atoms, 100 k-points, bands at 23 k-points): 11 s on 4 vCPUs (Intel Xeon).", "B3LYP single point with band energies (8 atoms, 72 k-points, bands at 1 k-point): 44 s on 16 vCPUs (AMD EPYC).", "Together these used 5.1 vCPU-hours."]}}